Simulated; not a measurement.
{"material": "amorphous Zn₅₁In₃₁Al₁₈ oxide", "family": "amorphous oxide semiconductors", "design": {"base": "Zn", "second": "In", "second_percent": 31, "third": "Al", "third_percent": 18, "fourth": null, "fourth_percent": 0}, "nominal_atomic_percent": {"Al": 8.02, "In": 13.81, "O": 55.46, "Zn": 22.72}, "method": "One cell of this glass, which learned potentials quenched from the melt and DFT then relaxed. One cell's values scatter about the glass's. Springs kept the hot anions from pairing. So fast a quench leaves more disorder than a real glass has, and the composition may really crystallise or unmix. VASP then calculated the cells in r²SCAN+rVV10 at one k-point, without spin. A cell counts as relaxed if no force is over 0.15 eV/Å. A learned potential proposes how the ions follow a strain or a field, and directions in which it slides are pinned. That can leave one cell's modulus a fifth too high. The moduli are Voigt's averages, an upper bound. Neighbours are counted within 1.32 times the cation's usual distance to its three nearest anions, and their means are over the cations. The mean bond length averages each kind of bond's median. The formation energy is from the elements' crystals and molecules, whose runs had their own cutoff and k-meshes, with no correction. The electrons' responses are plain r²SCAN's. ε∞ is from our DFT code, by perturbation theory on a 3×3×3 mesh, with the cells as VASP had relaxed them. The ions' part of κ is VASP's, with Born charges from a finite field at one k-point. The spectrum is VASP's, of independent electrons on a 3×3×3 mesh, with the empty bands raised by HSE06's shift. Tauc's line is fitted where α is 30,000 to 200,000 per cm, and no gap is given where it ends well below the cells' lowest transitions. The index is at 633 nm, from our DFT code's ε∞, with that spectrum's dispersion.", "check_against_measurements": {"summary": "Against measurements on dense films and bulk glasses of oxides and oxynitrides, this method's mean error, and its root-mean-square error in a change, were: density 1% low and 5% (45 cases); Young's modulus 18% low and 21% (29 cases); index 1% high and 3% (34 cases); dielectric constant κ 3% low and 37% (76 cases); Tauc gap 13% low and 23% (31 cases, and 1 with no value). Over amorphous materials of all sorts, they were 1% high and 2% for 50 bond lengths, and 1% high and 13% for 53 coordination numbers. No formation energy or thermal conductivity was compared. Those cases had ε∞ from VASP's finite field at one k-point, so the index and κ with our DFT code's ε∞ haven't been compared with measurements.", "properties": {"density": {"bar": "met", "least_change_taken_as_resolved": "12%"}, "Young's modulus": {"bar": "missed, with an error in a change of 21% (23% among films), against a bar of 11% and 64% for predicting no change", "least_change_taken_as_resolved": "26%"}, "refractive index": {"bar": "missed, with an error in a change of 4.1% among films, against a bar of 3.5% and 19% for predicting no change", "least_change_taken_as_resolved": "7%"}, "dielectric constant κ": {"bar": "missed, with an error in a change of 37% (45% among films), against a bar of 15% and 90% for predicting no change", "least_change_taken_as_resolved": "57%"}, "mean bond length": {"bar": "missed, with an error in a change of 2.7% among films, against a bar of 2% and 22% for predicting no change", "least_change_taken_as_resolved": "4%"}, "mean coordination number": {"bar": "missed, with an error in a change of 13% (15% among films), against a bar of 10% and 69% for predicting no change", "least_change_taken_as_resolved": "17%"}}}, "atoms_in_the_cell": {"Al": 8, "In": 14, "O": 56, "Zn": 23}, "density_g_per_cm3": 5.573, "youngs_modulus_gpa": 93.966, "mean_coordination": 4.533, "mean_bond_length_angstrom": 2.01, "formation_energy_ev_per_atom": -1.944, "static_dielectric_constant": 12.44, "refractive_index": 2.052, "bulk_modulus_gpa": 103.686, "shear_modulus_gpa": 34.829, "electronic_dielectric_constant": 3.996, "hse06_gap_between_levels_at_gamma_ev": 2.634, "failures": [], "structure_from_the_learned_potential": {"cubic_cell_side_angstrom": 10.819, "positions_angstrom": {"Al": [[10.799, 1.663, 4.567], [0.329, 0.862, 1.625], [0.564, 1.756, 7.496], [1.804, 8.67, 1.153], [9.119, 10.759, 6.55], [4.923, 0.628, 2.716], [4.708, 0.414, 8.185], [4.338, 10.407, 0.358]], "In": [[6.768, 3.104, 9.844], [6.16, 6.293, 8.307], [8.824, 6.584, 5.551], [3.496, 7.956, 9.017], [0.397, 4.531, 5.329], [3.774, 8.557, 6.067], [6.726, 7.848, 0.333], [9.876, 2.003, 10.013], [3.825, 5.661, 0.508], [9.54, 6.823, 2.344], [2.194, 4.203, 8.946], [5.346, 3.16, 6.988], [8.947, 8.162, 8.476], [9.339, 9.619, 3.428]], "O": [[1.616, 4.409, 3.541], [7.9, 1.534, 10.808], [2.074, 8.185, 7.484], [8.787, 3.854, 9.984], [4.442, 6.697, 7.226], [8.473, 8.376, 1.466], [0.961, 1.466, 3.194], [2.526, 3.843, 0.305], [0.354, 8.302, 0.247], [4.642, 1.137, 6.527], [4.533, 9.501, 7.85], [4.734, 1.251, 1.094], [6.176, 1.378, 8.656], [5.861, 9.679, 10.632], [1.714, 4.929, 6.979], [2.942, 9.257, 10.646], [9.88, 0.227, 4.957], [9.458, 0.224, 1.974], [9.952, 9.288, 7.005], [0.088, 8.227, 3.062], [10.587, 2.6, 1.161], [4.006, 3.298, 8.642], [1.147, 2.162, 5.868], [7.41, 10.591, 6.382], [8.666, 9.831, 9.572], [5.274, 8.922, 4.729], [7.513, 7.408, 6.989], [2.31, 6.183, 9.72], [1.486, 0.353, 7.859], [5.862, 6.791, 1.919], [9.592, 1.463, 7.423], [8.24, 8.274, 4.435], [0.105, 6.657, 5.527], [1.531, 10.272, 1.852], [3.929, 3.707, 5.507], [3.743, 0.65, 9.686], [4.203, 4.764, 2.563], [10.372, 6.619, 8.731], [10.522, 5.434, 1.126], [9.772, 3.058, 4.704], [6.559, 0.781, 3.317], [3.712, 1.388, 3.783], [2.081, 9.651, 5.104], [0.266, 0.422, 10.64], [6.76, 4.299, 8.051], [7.763, 6.765, 9.636], [0.551, 2.926, 8.774], [4.379, 9.833, 2.177], [7.002, 2.849, 5.536], [2.934, 6.929, 4.849], [9.348, 4.798, 6.749], [5.443, 4.131, 0.201], [8.73, 5.525, 3.764], [2.659, 7.172, 1.663], [5.013, 6.915, 10.028], [7.604, 3.487, 2.158]], "Zn": [[4.019, 2.564, 10.641], [7.104, 0.046, 9.764], [2.799, 6.022, 3.193], [0.907, 6.682, 7.368], [1.237, 7.914, 4.533], [7.75, 1.409, 1.919], [0.499, 6.514, 10.467], [2.296, 10.761, 3.531], [3.439, 3.348, 3.567], [6.882, 8.851, 5.721], [3.417, 5.474, 6.113], [6.41, 0.954, 5.255], [8.017, 3.715, 4.031], [9.722, 9.572, 0.339], [1.107, 3.946, 1.676], [3.067, 1.816, 5.686], [8.62, 3.029, 6.593], [6.084, 4.763, 1.998], [5.138, 8.204, 2.979], [9.091, 5.162, 8.664], [1.015, 9.663, 6.795], [1.885, 10.78, 9.7], [9.151, 4.031, 1.132]]}}, "structure_relaxed_by_dft": {"cubic_cell_side_angstrom": 10.796, "positions_angstrom": {"Al": [[10.755, 1.656, 4.548], [0.333, 0.858, 1.626], [0.556, 1.765, 7.483], [1.82, 8.655, 1.131], [9.08, 10.732, 6.553], [4.942, 0.599, 2.709], [4.699, 0.411, 8.165], [4.349, 10.377, 0.347]], "In": [[6.756, 3.087, 9.832], [6.16, 6.256, 8.304], [8.794, 6.587, 5.517], [3.514, 7.932, 8.992], [0.384, 4.523, 5.304], [3.748, 8.553, 6.052], [6.709, 7.833, 0.341], [9.852, 2.0, 9.994], [3.821, 5.644, 0.511], [9.546, 6.832, 2.314], [2.189, 4.2, 8.919], [5.335, 3.141, 6.967], [8.943, 8.123, 8.472], [9.208, 9.617, 3.428]], "O": [[1.619, 4.397, 3.534], [7.885, 1.51, 10.769], [2.074, 8.185, 7.482], [8.766, 3.846, 9.97], [4.45, 6.681, 7.206], [8.436, 8.385, 1.478], [0.968, 1.461, 3.193], [2.526, 3.828, 0.294], [0.342, 8.281, 0.263], [4.609, 1.125, 6.513], [4.548, 9.475, 7.829], [4.771, 1.243, 1.09], [6.159, 1.387, 8.618], [5.861, 9.651, 10.573], [1.703, 4.91, 6.953], [2.95, 9.228, 10.606], [9.814, 0.235, 4.951], [9.442, 0.234, 1.976], [9.915, 9.249, 6.976], [0.033, 8.271, 3.083], [10.565, 2.594, 1.163], [3.999, 3.292, 8.616], [1.123, 2.165, 5.85], [7.37, 10.57, 6.423], [8.684, 9.819, 9.525], [5.245, 8.97, 4.728], [7.496, 7.373, 6.997], [2.329, 6.176, 9.697], [1.495, 0.372, 7.845], [5.869, 6.772, 1.937], [9.564, 1.459, 7.418], [8.139, 8.265, 4.448], [0.097, 6.646, 5.501], [1.559, 10.26, 1.826], [3.921, 3.693, 5.485], [3.745, 0.649, 9.671], [4.192, 4.756, 2.543], [10.367, 6.593, 8.705], [10.511, 5.421, 1.122], [9.738, 3.055, 4.68], [6.585, 0.711, 3.315], [3.73, 1.371, 3.769], [2.071, 9.654, 5.109], [0.265, 0.422, 10.618], [6.759, 4.27, 8.028], [7.765, 6.742, 9.641], [0.541, 2.936, 8.76], [4.396, 9.789, 2.148], [6.969, 2.828, 5.513], [2.925, 6.936, 4.847], [9.313, 4.794, 6.712], [5.435, 4.133, 0.193], [8.715, 5.521, 3.724], [2.648, 7.159, 1.663], [5.019, 6.893, 10.019], [7.572, 3.462, 2.148]], "Zn": [[4.017, 2.55, 10.626], [7.105, 0.035, 9.691], [2.799, 6.012, 3.199], [0.917, 6.675, 7.334], [1.218, 7.923, 4.509], [7.736, 1.398, 1.903], [0.516, 6.496, 10.436], [2.289, 10.733, 3.525], [3.445, 3.327, 3.547], [6.818, 8.827, 5.786], [3.411, 5.46, 6.096], [6.369, 0.922, 5.252], [7.991, 3.709, 4.021], [9.697, 9.58, 0.349], [1.111, 3.928, 1.675], [3.035, 1.795, 5.667], [8.578, 3.022, 6.582], [6.086, 4.756, 1.998], [5.166, 8.183, 3.004], [9.082, 5.133, 8.635], [0.997, 9.65, 6.801], [1.884, 10.756, 9.687], [9.132, 4.029, 1.143]]}}, "run_times": ["r²SCAN response to a field in our DFT code, 4 runs (101 atoms): 26 to 33 s each on one H100."]}